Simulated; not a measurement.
{"formula": "KH2PO4", "space_group": "Fdd2", "property": "electronic permittivity and Born charges", "method": {"name": "HSE06 perturbation theory, with the ions held, on the structure from r²SCAN", "program": "dft", "known_error": "In our tests of HSE06 on 19 crystals without moments, the electronic permittivity was typically 2% from the measured one, and at worst 35% too low, but no tested crystal was molecular or hydrogen-bonded."}, "notes": ["The indices and the reflectance, at normal incidence, hold well below the gap and above the vibrations, and the polarisability is by Clausius and Mossotti's relation. A single permittivity is a mean over directions, and the single index and the reflectance follow from the mean electronic permittivity. The principal indices are listed lowest first, and the birefringence is their spread.", "Tensors have x along a and y in the plane of a and b, and a Born tensor is that of the atom at its site's listed position, with a row for each direction of the field. An element's sites are numbered in the structure's order.", "The structure's stability wasn't tested in HSE06.", "The remaining notes are on the crystal's structure and ground state.", "The gap in r²SCAN is typically 20 to 30% too narrow, by our tests."], "structure": {"cell": {"a": 10.597, "b": 10.522, "c": 6.948}, "sites": [["K", "8a", 0, 0, 0], ["H", "16b", 0.0351, 0.184, 0.6171], ["P", "8a", 0, 0, 0.4805], ["O", "16b", 0.034, 0.3851, 0.1184], ["O", "16b", 0.1161, 0.0343, 0.3652]], "relaxed_in": "r²SCAN", "starting_structure": "a measured one from the Crystallography Open Database"}, "values": {"electronic_permittivity": 2.2, "refractive_index": 1.48, "principal_refractive_indices": [1.458, 1.489, 1.501], "birefringence": 0.043, "reflectance_below_the_gap": 0.038, "electronic_polarisability_Å3_per_formula_unit": 6.6, "electronic_permittivity_tensor": [[2.25, 0, 0], [0, 2.22, 0], [0, 0, 2.13]], "born_charges_e": [{"site": "K", "mean": 1.21, "tensor": [[1.14, -0.05, 0], [-0.01, 1.15, 0], [0, 0, 1.33]]}, {"site": "H", "mean": 0.86, "tensor": [[1.14, 0.84, 0.06], [0.84, 1.15, 0.06], [0.29, 0.29, 0.3]]}, {"site": "P", "mean": 3.11, "tensor": [[3.16, 0.53, 0], [-0.32, 3.08, 0], [0, 0, 3.08]]}, {"site": "O1", "mean": -1.47, "tensor": [[-1.31, -0.43, -0.01], [-0.21, -1.88, 0.53], [0.05, 0.59, -1.22]]}, {"site": "O2", "mean": -1.55, "tensor": [[-1.98, 0.05, 0.4], [0.3, -1.38, -0.01], [0.51, -0.03, -1.28]]}]}, "measured": ["Measured on KH2PO4 (I-42d): electronic permittivity 2.28 (single crystal, at 500 nm, in the basal plane, square of index near 500 nm, not long-wavelength limit).", "Measured on KH2PO4 (I-42d): electronic permittivity 2.16 (single crystal, at 500 nm, along c, square of index near 500 nm, not long-wavelength limit).", "Measured on KH2PO4 (tetragonal, I-42d): refractive index 1.51 (298 K).", "Measured on KH2PO4 (I-42d): refractive index 1.5095 (single crystal, at 633 nm).", "Measured on KH2PO4 (I-42d): refractive index 1.5 (at 500 nm, 298 K).", "Measured on KH2PO4 (I-42d): size of the birefringence 0.042 (single crystal, at 532 nm).", "Measured on KH2PO4 (I-42d): size of the birefringence 0.034 (single crystal, at 1064 nm).", "Measured on KH2PO4 (I-42d): size of the birefringence 0.04 (single crystal, approximate)."], "ground_state": {"method": "r²SCAN", "program": "dft", "energy_above_hull_meV_per_atom": 0, "magnetic_order": "none"}, "run_times": {"this_property": ["HSE06 single point (16 atoms, 16 k-points): 10 s on 16 vCPUs (AMD EPYC).", "HSE06 DFPT permittivity and Born charges with their ground state (16 atoms, 16 k-points, further k-points of its own for the field's response): 48 s on 16 vCPUs (AMD EPYC).", "Together these used 15 vCPU-minutes."]}}